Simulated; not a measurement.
{"title": "an adsorbed WOCl₂ taking Cl from the terrace, and leaving as WOCl₃, on W(110) with 1 Cl on the cell's terrace", "sort": "a metal adatom's uptake of a ligand, and its desorption", "process": "chemical etching, by neutral molecules or atoms in a vacuum, with no ions, light or solvent", "equation": "*WOCl₂ + *Cl → WOCl₃(g)", "notation": "A star marks an atom or group that is bound to the metal, and (g) one molecule in the gas. The adatom is written with every ligand that touches it, whether or not that also touches the terrace.", "surface": "W(110), with one W adatom as *WOCl₂, and 1 further Cl on the terrace in each cell (0.9 per nm²). A learned potential relaxed 240 arrangements, and DFT 3 of the lowest that have just those ligands on the adatom, a further Cl near it and a whole terrace. The lowest that kept those ligands and the terrace in DFT is used, and another form may be lower.", "series": [{"series": "A metal's adatom takes a ligand from the terrace and desorbs (the element that it takes: Cl; the atoms of that element that it already has: 2; its other ligands, which are O atoms: 1; the atoms of that element on the cell's terrace: 1)", "what_changes": "the metal and its face", "here": "W on W(110)"}, {"series": "A metal's adatom takes a ligand from the terrace and desorbs (the metal and its face: W on W(110); the atoms of that element that it already has: 2; its other ligands, which are O atoms: 1; the atoms of that element on the cell's terrace: 1)", "what_changes": "the element that it takes", "here": "Cl"}, {"series": "A metal's adatom takes a ligand from the terrace and desorbs (the metal and its face: W on W(110); the element that it takes: Cl; its other ligands, which are O atoms: 1; the atoms of that element on the cell's terrace: 1)", "what_changes": "the atoms of that element that it already has", "here": 2}, {"series": "A metal's adatom takes a ligand from the terrace and desorbs (the metal and its face: W on W(110); the element that it takes: Cl; the atoms of that element that it already has: 2; the atoms of that element on the cell's terrace: 1)", "what_changes": "its other ligands, which are O atoms", "here": 1}, {"series": "A metal's adatom takes a ligand from the terrace and desorbs (the metal and its face: W on W(110); the element that it takes: Cl; the atoms of that element that it already has: 2; its other ligands, which are O atoms: 1)", "what_changes": "the atoms of that element on the cell's terrace", "here": 1}], "method": {"slab": "The slab was cut from the bulk crystal, with 4 atomic layers. The lowest 2 are held at the bulk's places. For this record DFT relaxed all but the 32 held atoms of the slab's 69 (W₆₅OCl₃), in a periodic cell of 10.95 by 10.95 Å at 109° (1.13 nm²) that is 22.5 Å high.", "dft": "Plane-wave PAW DFT, with a cutoff of 540 eV (around which the plane waves fade out), a 3×3 mesh of k-points centred on Γ, Gaussian smearing of 0.2 eV and a dipole correction. Each gas is one molecule in a box, at the same cutoff. Structures were converged on r²SCAN+rVV10's own forces, to 0.03 eV/Å unless a doubt says otherwise, by our optimiser, in which a learned potential only chooses the next point. Each energy is then a single point with a search for lower electronic states, magnetic ones included. The values in rev-vdW-DF2 and RPBE are such single points on r²SCAN+rVV10's structures, and not those methods' own minima or saddles. RPBE has no dispersion term, so can put a state that dispersion binds, as it does a large adsorbed molecule, far too high.", "search": "Paths were searched with the potential PET-MAD (PET-MAD-S 1.6, learned from r²SCAN without spin), with D3(BJ) added. From 2 choices of reacting atoms it relaxed 80 poses with the bonds half made, tried to climb from 0 of them to saddles, and drove the bonds from 26 other starts, and found 0 paths. The choices were of these sorts: with Cl pulled along the terrace; with Cl pulled off the terrace. One of the lowest paths was then tried in DFT. Each saddle has a negative curvature in DFT, and was followed down on both sides. A lower path, or another reaction altogether, may exist. Beside those counts, a second search from 21 new starts, with another learned potential, offered DFT one further path. The path that is given came from it. A further search with the first potential set a terrace's Cl down all around the group, and pulled it in from 8 places where it came to rest. That gave no path, or none that looked clearly better, for DFT to follow. The path leaves out a move of over 1 Å on the terrace. So a learned potential tried 272 hops, turns and uptakes, in search of a whole route, with any minima that the terrace's symmetry or an exchange of like atoms relates taken as one. DFT sized 2 routes, by a few steps of relaxation at new minima, and across the proposed modes of new saddles.", "zero_point_terms": "They are harmonic, from the vibrations of 9 atoms at and around the reacting bonds, with all the others held.", "warnings": "The optimiser's points go through the program's interface for dynamics, which can warn of a trajectory's energy whenever the search jumps to an unrelated structure. A real change of electronic state at a given structure shows against its single point, and is then listed as a doubt."}, "known_errors": ["This sort of step hasn't been checked against measurements. In a related check of 14 measured bonds of H, O, Cl and I atoms to metals, r²SCAN+rVV10 overbound by a mean 12% (28% in the four with a halogen), where RPBE erred by 5%.", "In 25 such steps whose site and path were searched again, from other seeds and harder, the barrier moved by a mean 0.09 eV (16%). It fell by 0.1 to 0.2 eV in four, and rose by 0.1 to 0.5 eV in six. ", "Energies are electronic ones, extrapolated to no smearing, with no zero-point, thermal or entropy terms and no spin–orbit coupling. They hold for this slab and coverage, and the slab's size wasn't varied for this case.", "The adatom stands for one that a step edge, an ion or earlier etching has supplied, and the cost of making it isn't included. Real metals often etch through a thicker reacted layer, or as dimers and trimers, which weren't calculated."], "doubts": ["The leaving molecule has an open shell, for which semilocal DFT without spin–orbit coupling is less sure. That bears only on the energies to the gas."], "reacting_bonds": {"mechanism_searched": "The adatom binds one more Cl, which may also stay bound to the terrace. The path ends at the adsorbed WOCl₃, if that has a minimum, and the desorption is then given only as an energy.", "bonds_to_form": ["W65–Cl69"], "bonds_free_to_break_or_stay": ["W64–Cl69", "W63–Cl69", "W52–Cl69"]}, "outcome": "One saddle was found on the path. The step's largest rise is from the surface before the step to the products apart. The barrier counts from before a move of 2.7 Å to the path's start, whose own saddle wasn't located. At the path's end the new ligand is on 3 terrace atoms.", "values": [{"quantity": "barrier", "definition": "The energy of the saddle less that of the surface before the step. The path itself starts 0.58 eV above the latter, and no saddle between those two was converged.", "eV": {"r²SCAN+rVV10": 1.14, "rev-vdW-DF2": 1.06, "RPBE": 1.19}, "agreement": "The slab's 2 methods with dispersion span 0.08 eV, or 7% of r²SCAN+rVV10's value.", "zero_point_term_to_add_eV": {"r²SCAN+rVV10": -0.02}}, {"quantity": "reverse barrier", "definition": "The energy of the saddle less that of the path's end.", "eV": {"r²SCAN+rVV10": 0.16, "rev-vdW-DF2": 0.11, "RPBE": 0.09}, "agreement": "The slab's 2 methods with dispersion span 0.05 eV, or 31% of r²SCAN+rVV10's value.", "zero_point_term_to_add_eV": {"r²SCAN+rVV10": -0.01}}, {"quantity": "largest rise", "definition": "Each method's own largest rise from one state to a later one, between the reactants and the products, among the states that it calculated. In r²SCAN+rVV10 it's from the surface before the step to the products apart.", "eV": {"r²SCAN+rVV10": 5.98, "rev-vdW-DF2": 5.47, "RPBE": 3.7}, "agreement": "The slab's 2 methods with dispersion span 0.51 eV, or 9% of r²SCAN+rVV10's value.", "zero_point_term_to_add_eV": {"r²SCAN+rVV10": -0.03}}, {"quantity": "reaction energy", "definition": "The energy of the products apart less that of the surface before the step. It's negative where the step releases energy. The surface after was relaxed from this path's end, and may not be in its lowest form.", "eV": {"r²SCAN+rVV10": 5.98, "rev-vdW-DF2": 5.47, "RPBE": 3.7}, "agreement": "The slab's 2 methods with dispersion agree on the sign, and span 0.51 eV, or 9% of r²SCAN+rVV10's value. RPBE, without dispersion, has the same sign as r²SCAN+rVV10.", "zero_point_term_to_add_eV": {"r²SCAN+rVV10": -0.03}}, {"quantity": "reaction energy before anything leaves", "definition": "The energy of the path's end less that of the surface before the step. The path's end may not be the adsorbed product's lowest form.", "eV": {"r²SCAN+rVV10": 0.98, "rev-vdW-DF2": 0.95, "RPBE": 1.1}, "agreement": "The slab's 2 methods with dispersion agree on the sign, and span 0.03 eV, or 3% of r²SCAN+rVV10's value. RPBE, without dispersion, has the same sign as r²SCAN+rVV10.", "zero_point_term_to_add_eV": {"r²SCAN+rVV10": -0.01}}, {"quantity": "desorption energy of what leaves", "definition": "The energy of the products apart less that of the path's end. It includes the surface's relaxation afterwards, and no barrier to it was searched for. The path's end may not be the adsorbed product's lowest form.", "eV": {"r²SCAN+rVV10": 5.0, "rev-vdW-DF2": 4.52, "RPBE": 2.6}, "agreement": "The slab's 2 methods with dispersion agree on the sign, and span 0.48 eV, or 10% of r²SCAN+rVV10's value. RPBE, without dispersion, has the same sign as r²SCAN+rVV10.", "zero_point_term_to_add_eV": {"r²SCAN+rVV10": -0.02}}, {"quantity": "reaction energy to the lowest adsorbed product found", "definition": "The energy of the lowest adsorbed product found, less that of the surface before the step. It came from a later check, which compared the minima that DFT had already met with any new ones that a learned potential proposed and DFT relaxed. No path to it is given. In it the adatom is on 4 terrace atoms, and has O at 1.86 Å (on 1 terrace atom), Cl at 2.29 Å (clear of the terrace), Cl at 2.43 Å (on 1 terrace atom) and Cl at 2.43 Å (on 1 terrace atom).", "eV": {"r²SCAN+rVV10": 0.57, "rev-vdW-DF2": 0.44, "RPBE": 0.32}, "agreement": "The slab's 2 methods with dispersion agree on the sign, and span 0.13 eV, or 23% of r²SCAN+rVV10's value. RPBE, without dispersion, has the same sign as r²SCAN+rVV10."}, {"quantity": "desorption energy from the lowest adsorbed product found", "definition": "The energy of the products apart less that of this adsorbed product. No barrier to it was searched for.", "eV": {"r²SCAN+rVV10": 5.41, "rev-vdW-DF2": 5.03, "RPBE": 3.38}, "agreement": "The slab's 2 methods with dispersion agree on the sign, and span 0.38 eV, or 7% of r²SCAN+rVV10's value. RPBE, without dispersion, has the same sign as r²SCAN+rVV10."}], "rate_constants": {"about": "log₁₀ of rates in s⁻¹ over one saddle at one site, by harmonic transition-state theory. Each takes its method's energies, and r²SCAN+rVV10's quantum vibrations of the atoms that the zero-point terms cover, with those under 50 cm⁻¹ raised to that. The spread is that of the methods with dispersion. It isn't the whole error, since tunnelling, other paths, anharmonic motion and the other atoms' entropy are left out. None is given where a barrier is too low for the theory, or from a molecule that the method binds by under 3kT. They haven't been checked against measurements, and aren't rates of growth or etching.", "tables": [{"of": "From the surface before the step over the saddle. The products lie above this saddle, so the whole step can be far slower.", "rates": [{"celsius": 25, "log10_per_second": {"r²SCAN+rVV10": -6.5, "rev-vdW-DF2": -5.1, "RPBE": -7.4}, "spread_in_decades": 1.4}, {"celsius": 250, "log10_per_second": {"r²SCAN+rVV10": 1.8, "rev-vdW-DF2": 2.5, "RPBE": 1.2}, "spread_in_decades": 0.7}, {"celsius": 600, "log10_per_second": {"r²SCAN+rVV10": 6.2, "rev-vdW-DF2": 6.6, "RPBE": 5.8}, "spread_in_decades": 0.4}]}, {"of": "Backwards from the path's end over the saddle.", "rates": [{"celsius": 25, "log10_per_second": {"r²SCAN+rVV10": 9.9, "rev-vdW-DF2": 10.8, "RPBE": 11.0}, "spread_in_decades": 0.9}, {"celsius": 250, "log10_per_second": {"r²SCAN+rVV10": 11.0, "rev-vdW-DF2": 11.5, "RPBE": 11.7}, "spread_in_decades": 0.5}, {"celsius": 600, "log10_per_second": {"r²SCAN+rVV10": 11.6, "rev-vdW-DF2": 12.0, "RPBE": 12.0}, "spread_in_decades": 0.4}]}]}, "states": {"about": "All of these are r²SCAN+rVV10's, unless a key names another method. An atom's number is its place in the cell, and a bonded neighbour is any atom within about 1.3 times the sum of the covalent radii, which at a saddle can be a mere contact. Energies count from the surface before the step, with any arriving gas far away. An imaginary wavenumber is from DFT's curvature along a direction that the optimiser's model gave, so its size is a lower limit. Atoms' moments are Hirshfeld's. Where a molecule has no bound empty level, its LUMO is a state of its box. A d band's centre is taken from 10 eV below the Fermi level to 5 eV above. The dipole is the whole cell's, and is positive where its positive end is on top.", "in_order": [{"state": "the surface before the step", "is": "a minimum", "energy_eV": 0.0, "lengths_Å": {"W65–Cl69": 5.02, "W64–Cl69": 2.48, "W63–Cl69": 2.58, "W52–Cl69": 2.57}, "bonded_neighbours_Å": {"W52": "Cl69 2.57, 10 W at 2.68 to 3.20", "W63": "Cl69 2.58, 10 W at 2.66 to 3.20", "W64": "Cl69 2.48, 10 W at 2.63 to 3.21", "W65": "O66 1.89, Cl67 2.29, Cl68 2.39, W50 2.48, W61 2.78, W49 2.90, W62 3.08", "Cl69": "W64 2.48, W52 2.57, W63 2.58"}, "bader_charges_e": {"W52": 0.11, "W63": 0.09, "W64": 0.16, "W65": 1.18, "Cl69": -0.63}, "work_function_eV": 5.09, "d_band_centres_from_the_fermi_level_eV": {"W52": -0.34, "W63": -0.32, "W64": -0.32, "W65": -0.4}, "dipole_e_Å": 0.0}, {"state": "the path's start", "is": "a minimum", "energy_eV": 0.58, "lengths_Å": {"W65–Cl69": 3.76, "W64–Cl69": 2.59, "W63–Cl69": 3.94, "W52–Cl69": 2.43}, "other_bonds_since_the_reactants": "W49–Cl69, W57–O66 and W62–Cl67 formed, and W49–Cl68 parted"}, {"state": "the saddle", "is": "a saddle", "energy_eV": 1.14, "lengths_Å": {"W65–Cl69": 2.74, "W64–Cl69": 2.66, "W63–Cl69": 4.45, "W52–Cl69": 3.07}, "angles_deg": {"W64–Cl69–W65": 107, "W63–Cl69–W65": 141, "W52–Cl69–W65": 128}, "imaginary_wavenumber_per_cm": 101, "bonded_neighbours_Å": {"W52": "10 W at 2.66 to 3.19", "W63": "10 W at 2.66 to 3.19", "W64": "10 W at 2.66 to 3.19, Cl69 2.66", "W65": "O66 2.14, Cl68 2.29, Cl67 2.41, Cl69 2.74, W50 2.60, W61 2.63, W62 2.88, W49 3.05", "Cl69": "W49 2.56, W64 2.66, W65 2.74"}, "bader_charges_e": {"W52": 0.0, "W63": -0.02, "W64": 0.06, "W65": 1.0, "Cl69": -0.62}, "work_function_eV": 5.13, "dipole_e_Å": -0.03, "other_bonds_since_the_reactants": "W49–Cl69, W57–O66 and W62–Cl67 formed, and W49–Cl68 parted"}, {"state": "the path's end", "is": "a minimum", "energy_eV": 0.98, "lengths_Å": {"W65–Cl69": 2.44, "W64–Cl69": 2.98, "W63–Cl69": 5.02, "W52–Cl69": 3.76}, "bonded_neighbours_Å": {"W52": "10 W at 2.66 to 3.17", "W63": "10 W at 2.68 to 3.18", "W64": "10 W at 2.67 to 3.18, Cl69 2.98", "W65": "O66 2.12, Cl68 2.29, Cl67 2.42, Cl69 2.44, W50 2.57, W62 2.71, W61 2.74, W49 3.41", "Cl69": "W65 2.44, W61 2.66, W49 2.69, W64 2.98"}, "bader_charges_e": {"W52": -0.04, "W63": -0.01, "W64": -0.01, "W65": 1.12, "Cl69": -0.61}, "work_function_eV": 5.03, "dipole_e_Å": 0.03, "other_bonds_since_the_reactants": "W49–Cl69, W57–O66, W61–Cl69 and W62–Cl67 formed, and W49–Cl68 parted"}, {"state": "the surface after the step", "is": "a minimum", "bonded_neighbours_Å": {"W52": "10 W at 2.68 to 3.16", "W63": "10 W at 2.68 to 3.16", "W64": "10 W at 2.68 to 3.16"}, "bader_charges_e": {"W52": -0.06, "W63": -0.06, "W64": -0.06}, "work_function_eV": 4.99, "dipole_e_Å": 0.06}, {"state": "the leaving gas", "is": "a molecule of WOCl₃", "lengths_Å": {"W65–Cl69": 2.26}, "bonded_neighbours_Å": {"W65": "O66 1.68, Cl67 2.24, Cl69 2.26, Cl68 2.26", "Cl69": "W65 2.26"}, "bader_charges_e": {"W65": 2.3, "Cl69": -0.49}, "moments_muB": {"molecule": 1.0, "W65": 0.74, "Cl68": 0.12, "Cl69": 0.12}, "homo_lumo_gap_eV": {"r²SCAN+rVV10": 1.06}}]}, "structures": {"about": "Positions in Å of the reacting groups and the atoms that hold them, with the vacuum along +z. The minima and saddles are r²SCAN+rVV10's. The slab is periodic in its plane, so two bonded atoms may be printed a cell apart.", "the path's start": "W49 3.66 5.19 12.74; W50 2.71 7.72 12.71; W52 4.64 2.55 12.66; W57 -1.81 5.19 12.71; W61 0.94 5.10 12.63; W62 -0.07 7.83 12.75; W63 -0.93 10.34 12.61; W64 1.81 2.60 12.71; W65 1.53 6.60 14.68; O66 -0.35 6.03 13.96; Cl67 0.02 8.41 15.31; Cl68 3.00 6.39 16.38; Cl69 3.41 3.34 14.60", "the saddle": "W49 3.65 5.20 12.71; W50 2.73 7.73 12.70; W52 4.60 2.59 12.66; W57 -1.82 5.19 12.72; W61 0.91 5.07 12.56; W62 -0.01 7.80 12.80; W63 -0.91 10.34 12.63; W64 1.82 2.58 12.68; W65 1.68 6.41 14.68; O66 -0.30 5.96 13.98; Cl67 0.30 8.29 15.31; Cl68 3.07 6.66 16.48; Cl69 2.80 3.92 14.76", "the path's end": "W49 3.69 5.15 12.71; W50 2.72 7.75 12.69; W52 4.59 2.58 12.63; W57 -1.82 5.18 12.72; W61 0.94 5.10 12.64; W62 -0.05 7.81 12.75; W63 -0.92 10.34 12.64; W64 1.84 2.57 12.63; W65 1.48 6.79 14.73; O66 -0.35 6.01 14.00; Cl67 -0.07 8.58 15.21; Cl68 2.86 7.39 16.45; Cl69 2.24 4.48 14.87"}, "run_times": ["search for an adatom's site with the learned potential PET-MAD and D3(BJ), 2 runs (69 atoms): 498 to 501 s each on 16 vCPUs (AMD EPYC, Intel Xeon).", "r²SCAN+rVV10 relaxation, with the learned potential PET-MAD choosing the steps, 10 runs (64 to 69 atoms): 125 to 989 s each on 16 vCPUs (AMD EPYC, AMD EPYC 9755, Intel Xeon).", "r²SCAN+rVV10 single point, with a search for lower electronic states, 12 runs (64 to 69 atoms): 527 to 1,554 s each on 16 vCPUs (AMD EPYC, AMD EPYC 9755, Intel Xeon).", "r²SCAN+rVV10 relaxations of a molecule in the DFT code, from several shapes and spins (5 atoms): 752 s on 8 vCPUs (AMD EPYC).", "search for the step's paths with the learned potential PET-MAD and D3(BJ) (69 atoms): 3,915 s on 16 vCPUs (AMD EPYC).", "starts for a second search with the learned potential PET-MAD and D3(BJ) (69 atoms): 288 s on 8 vCPUs (Intel Xeon).", "searches for saddles and their ends with a learned potential, and not DFT, 6 runs (69 atoms): 120 to 363 s each on one shared H100.", "single points on a second search's paths with the learned potential PET-MAD and D3(BJ) (69 atoms): 110 s on 4 vCPUs (AMD EPYC).", "r²SCAN+rVV10 search for saddles and their ends in the DFT code, with the learned potential PET-MAD choosing the steps (69 atoms): 668 s on 16 vCPUs (AMD EPYC).", "r²SCAN+rVV10 relaxation of a molecule in the DFT code, with the learned potential PET-MAD choosing the steps, 2 runs (5 atoms): 75 to 413 s each on 8 vCPUs (AMD EPYC, Intel Xeon).", "r²SCAN+rVV10 single point of a molecule in the DFT code, with a search for lower electronic states, 2 runs (5 atoms): 46 to 68 s each on 8 vCPUs (AMD EPYC, Intel Xeon).", "rev-vdW-DF2 single point of a molecule in the DFT code, with a search for lower electronic states (5 atoms): 53 s on 8 vCPUs (AMD EPYC).", "RPBE single point of a molecule in the DFT code, with a search for lower electronic states (5 atoms): 31 s on 8 vCPUs (AMD EPYC).", "rev-vdW-DF2 single point, with a search for lower electronic states, 2 runs (69 atoms): 564 to 613 s each on 16 vCPUs (AMD EPYC, AMD EPYC 9755).", "RPBE single point, with a search for lower electronic states, 2 runs (69 atoms): 412 to 735 s each on 16 vCPUs (AMD EPYC, AMD EPYC 9755).", "rev-vdW-DF2 single points on 3 structures in the DFT code, with a search for lower electronic states (69 atoms): 1,038 s on 16 vCPUs (AMD EPYC).", "RPBE single points on 3 structures in the DFT code, with a search for lower electronic states (69 atoms): 861 s on 16 vCPUs (AMD EPYC).", "r²SCAN+rVV10 force constants by finite differences in the DFT code, 4 runs (64 to 69 atoms): 861 to 2,665 s each on 16 vCPUs (AMD EPYC, Intel Xeon).", "r²SCAN+rVV10 force constants by finite differences in the DFT code (5 atoms): 271 s on 8 vCPUs (Intel Xeon).", "search for paths from an adatom's other sides with the learned potential PET-MAD and D3(BJ) (69 atoms): 1,511 s on 16 vCPUs (AMD EPYC).", "relaxations with a learned potential, and not DFT (69 atoms): 1 s on one shared H100.", "r²SCAN+rVV10 rough relaxation of a proposed saddle across its mode in the DFT code, with the learned potential PET-MAD choosing the steps, 6 runs (69 atoms): 146 to 424 s each on 16 vCPUs (AMD EPYC 9755, Intel Xeon 6975P-C).", "r²SCAN+rVV10 rough relaxation of a proposed minimum in the DFT code, with the learned potential PET-MAD choosing the steps, 4 runs (69 atoms): 139 to 236 s each on 16 vCPUs (AMD EPYC 9755, Intel Xeon 6975P-C)."]}